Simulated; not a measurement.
{"formula": "TlYMnSe3", "space_group": "Cmcm", "property": "effective masses", "method": {"name": "r²SCAN+rVV10 without spin–orbit coupling or phonons, as the bare bands' conductivity masses, averaged over each edge's carriers at 300 K", "program": "The DFT code and BoltzTraP2 26.3.1", "known_error": "We have no test on magnets, whose masses depend strongly on the functional."}, "notes": ["A carrier's mass is the harmonic mean over directions.", "The distance to the next band is the least at one k-point, among the states within 0.1 eV of the edge.", "The masses are averaged over magnetic domains.", "Spin–orbit coupling on its heavy atoms can change the masses markedly.", "The moments are held in their order, which a real crystal may have lost at 300 K. Another order, even of nearly the same energy, can halve or double a heavy mass.", "The remaining notes are on the crystal's structure and ground state.", "Without a U, the gap in r²SCAN+rVV10 of a compound with moments on an open d shell can be several times too narrow.", "r²SCAN+rVV10 can choose the wrong magnetic order, or give one to a crystal that really has none."], "values": {"electron_mass_mₑ": 2.5, "electron_masses_by_direction_mₑ": {"along c": 1.4, "along a": 3.9, "along b": 4.0}, "electron_density_of_states_mass_mₑ": 6.0, "effective_density_of_conduction_states_at_300_K_per_cm3": 3.7e+20, "distance_to_the_next_conduction_band_of_its_spin_eV": 0.0, "hole_mass_mₑ": 0.99, "hole_masses_by_direction_mₑ": {"along b": 0.77, "along a": 0.83, "along c": 1.9}, "hole_density_of_states_mass_mₑ": 1.9, "effective_density_of_valence_states_at_300_K_per_cm3": 6.4e+19, "distance_to_the_next_valence_band_of_its_spin_eV": 0.15}, "structure": {"cell": {"a": 4.124, "b": 14.249, "c": 10.983}, "sites": [["Tl", "4c", 0, 0.2539, 0.25], ["Y", "4a", 0, 0, 0], ["Mn", "4c", 0, 0.5433, 0.25], ["Se", "4c", 0, 0.9379, 0.25], ["Se", "8f", 0, 0.3672, 0.5567]], "relaxed_in": "r²SCAN+rVV10", "starting_structure": "a calculated one from the Alexandria database"}, "ground_state": {"method": "r²SCAN+rVV10", "program": "dft", "energy_above_hull_meV_per_atom": 34, "magnetic_order": "antiferromagnetic"}, "notes_on_the_results": {"notes": ["The magnetic cell is twice as large as the crystal's primitive cell. That folds the bands, so the next band can be the same one, brought from another wavevector."]}, "run_times": {"this_property": ["r²SCAN+rVV10 single point with band energies, 7 runs (24 atoms, 72 k-points, spin-polarised): from 63 s (bands at 2 k-points) to 4.5 min (bands at 226 k-points) on 16 vCPUs, summing to 20 min.", "BoltzTraP2, band interpolation and Boltzmann transport (24 atoms, 20 bands, 723 irreducible k-points): 19 s on 4 vCPUs (AMD EPYC).", "Together these used 5.5 vCPU-hours."]}}